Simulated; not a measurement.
{"formula": "Bi3OBr7", "space_group": "P3m1", "property": "relaxed structure and formation energy", "method": {"name": "r²SCAN+rVV10", "program": "dft", "known_error": "On layered crystals in our tests, it missed measured formation enthalpies by 0.08 eV per atom and volumes by 1.9% on average. Its competing phases and elements may have used any of our builds. Put on one zero, their energies agreed within 0.13 meV per atom in nine of ten, but about one magnetic run in fifty ended in another state."}, "notes": ["A learned potential took the relaxation's first steps, and DFT finished it. No distortion of lower symmetry was looked for, except any that an order of spins or orbitals brings, so the crystal may be unstable against one.", "The values with spin–orbit coupling rest on a further run, with no atom moved. All the others leave it out. In our tests on four compounds of Pb, formation energies lay 0.12 eV per atom below measured enthalpies on average without the coupling, and 0.03 below with it.", "The hull is built from a list of measured and predicted phases of these elements, in the same method. Most of those were relaxed by a learned potential and then loosely by DFT, which in a few left the potential's cell as it was.", "Without spin–orbit coupling, which lowers free atoms of Tl, Pb, Bi and Po, the cohesive energy is too high.", "A label such as Br1 counts that element's sites, in the structure's order.", "The formation energy is relative to rhombohedral Bi, O₂ molecules and solid Br₂.", "Our list of phases has no other structure of this formula, so none was compared.", "The gap of a halide in r²SCAN+rVV10 is typically 25 to 35% too narrow, by our tests.", "With spin–orbit coupling a gap in r²SCAN+rVV10 is usually too narrow, so it needn't be nearer the real one than the gap without."], "structure": {"cell": {"a": 7.972, "c": 6.405}, "sites": [["Bi", "3d", 0.1545, 0.8455, 0], ["O", "1a", 0, 0, 0.1114], ["Br", "1b", "1/3", "2/3", 0.726], ["Br", "3d", 0.5059, 0.4941, 0.2513], ["Br", "3d", 0.8312, 0.1688, 0.7199]], "relaxed_in": "r²SCAN+rVV10", "before_relaxation": {"source": "a calculated one from the Alexandria database", "space_group": "P3m1", "cell": {"a": 8.109, "c": 7.167}, "sites": [["Bi", "3d", 0.1541, 0.8459, 0], ["O", "1a", 0, 0, 0.1021], ["Br", "1b", "1/3", "2/3", 0.7561], ["Br", "3d", 0.5021, 0.4979, 0.2274], ["Br", "3d", 0.8318, 0.1682, 0.7498]]}}, "values": {"formation_energy_eV_per_atom": -0.857, "energy_above_hull_meV_per_atom": 87, "cohesive_energy_eV_per_atom": 2.75, "band_gap_eV": 2.29, "gap_is_direct": false, "least_direct_gap_eV": 2.52, "density_g_per_cm3": 5.66, "volume_Å3_per_atom": 32.05, "magnetic_order": "none", "formation_energy_with_spin_orbit_eV_per_atom": -0.749, "band_gap_with_spin_orbit_eV": 1.72, "least_direct_gap_with_spin_orbit_eV": 1.96, "dimensions_of_bonding": 2, "is_polar": true, "nearest_neighbours_Å": {"Bi–O": 2.25, "Bi–Br": 2.87}, "neighbours": {"Bi": "1 O at 2.25 Å and 5 Br (2 at 2.87, 2 at 2.91 and 1 at 3.03 Å) [BiOBr₅ octahedron, angles 83 to 104°]", "O": "3 Bi at 2.25 Å", "Br1": "3 Bi at 3.03 Å", "Br2": "2 Bi at 2.91 Å (95° apart)", "Br3": "2 Bi at 2.87 Å (80° apart)"}, "shortest_distances_of_other_pairs_Å": {"Bi–Bi": 3.69}, "lowest_mixture_of_other_formulas": [{"formula": "BiBr3", "space_group": "C2/m", "share_of_atoms": 0.727, "formation_energy_eV_per_atom": -0.814, "structure_is_from": "the Materials Project"}, {"formula": "BiOBr", "space_group": "P4/nmm", "share_of_atoms": 0.273, "formation_energy_eV_per_atom": -1.293, "structure_is_from": "the Materials Project"}], "energy_above_that_mixture_meV_per_atom": 87}, "notes_on_the_results": {"notes": ["Through its 1 O and 5 Br, Bi shares edges with 4 Bi.", "The strongest bonds, judged by their lengths, form layers, and the shortest contact between those is Br–Br at 3.75 Å.", "No moments survive from a start with parallel spins.", "The band gap is indirect, from H to a point near k = (0, 0, 0.14). The least direct gap lies at Γ. Here k is in the reciprocal axes of the conventional cell."]}, "run_times": {"relaxation_and_ground_state": ["The learned potential PET-MAD, first guess at the structure, which DFT may not use (11 atoms): 11 s on 4 vCPUs (AMD EPYC).", "r²SCAN+rVV10 single point, 2 runs (11 atoms): 6 s (3×3×3 k-mesh) and 25 s (36 k-points, spin-polarised) on 4 vCPUs (Intel Xeon).", "r²SCAN+rVV10 relaxation (11 atoms, 36 k-points, 7 steps): 12 s on 4 vCPUs (AMD EPYC).", "r²SCAN+rVV10 relaxation (11 atoms, 150 k-points, 2 steps): 9 s on 16 vCPUs (Intel Xeon).", "r²SCAN+rVV10 single point with band energies (11 atoms, 36 k-points, bands at 53 k-points): 11 s on 16 vCPUs (Intel Xeon).", "r²SCAN+rVV10 single point with band energies (11 atoms, 36 k-points, bands at 23 k-points): 19 s on 4 vCPUs (Intel Xeon).", "r²SCAN+rVV10+SOC single point with band energies, 2 runs (11 atoms, 3×3×3 k-mesh): 7 s (with a search for the band edges over many further k-points) and 8 s (bands at 11 k-points) on 16 vCPUs.", "Together these used 14 vCPU-minutes."]}}